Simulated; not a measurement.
{"formula": "CoP3", "space_group": "Im-3", "property": "each d shell's own U and V, and the gap and moments with them", "method": {"name": "linear response for U and V in r²SCAN, starting from the crystal as relaxed in r²SCAN", "program": "dft", "settings": {"element": "Co"}, "run_in": "r²SCAN+U+V", "as_run": ["The DFT code calculated U and V by linear response in r²SCAN, without spin and with no atom moved, and repeated that until they were self-consistent."], "by_quantity": ["band gap: r²SCAN with its own U and V"], "in_general": "U, the repulsion within a d shell, and V, that with the ligands' p shells, come from their occupations' response to shifted levels, self-consistently in r²SCAN, on the ground state's structure and magnetic order. A U belongs to its functional and orbitals, here the 2+ ions'. Gaps missed measured ones by 0.4 eV on average in chlorides, bromides and chalcogenides, and 1 in oxides. MnF₂'s is over 3 eV too narrow. The DFT code calculates the states, their responses and each U and V. Our own scripts take means, gaps and orbitals' shares from its outputs, and the middle of any V that it gives only as a range.", "caveats": ["U and V are calculated, but the orbitals on which they act were chosen here partly for giving gaps nearer to some measured ones, perhaps including this crystal's."]}, "notes": ["The DFT code calculated U and V by linear response in r²SCAN, without spin and with no atom moved, and repeated that until they were self-consistent."], "structure": {"cell": {"a": 7.69}, "sites": [["Co", "8c", 0.25, 0.25, 0.25], ["P", "24g", 0, 0.1455, 0.3479]], "relaxed_in": "r²SCAN", "starting_structure": "a measured one from the Crystallography Open Database"}, "values": {"mean_U_by_linear_response_in_r²SCAN_in_eV": 8.54, "mean_V_to_the_ligands_by_linear_response_in_r²SCAN_in_eV": 0.58, "band_gap_by_r²SCAN+U+V_in_eV": 0, "band_gap_by_r²SCAN+U_with_its_own_U_and_no_V_in_eV": 0, "largest_moment_of_an_atom_by_r²SCAN+U+V_in_μB": 0}, "notes_on_the_results": {"notes": ["U: Co 8.54 eV. V: Co–P 0.58 eV at 2.22 Å.", "Raising the d levels of one Co atom drives electrons out of its shell at 0.385 per eV with the potential held, and at 0.0945 once the other electrons have responded. U is roughly the difference of those two rates' reciprocals.", "Occupations of the natural d orbitals, out of 1: Co, 7.83 electrons, 0.94 × 3, 0.54 × 2 of each spin.", "Band gap: U and V, the same U alone and plain r²SCAN all give none.", "Within 0.3 eV of the Fermi level the states are 48% P p, 33% Co d and 19% other orbitals. Here d is counted on the 2+ ions' orbitals, and the other orbitals are all the rest, such as s bands and the other cations' empty shells.", "The run has no spin, as the ground state has no moments, so its U can't open a Mott gap."]}, "run_times": {"this_calculation": ["r²SCAN+U+V self-consistent Hubbard parameters by DFPT with ground states and bands (16 atoms, 4×4×4 k-mesh, 2×2×2 q-mesh): 6.3 min on 16 vCPUs (AMD EPYC)."]}}